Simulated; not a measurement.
{"formula": "Ni6Cu5Sb", "space_group": "P2/m", "property": "orbital make-up of the electronic states", "method": {"name": "r²SCAN, with Löwdin's projections of the states", "program": "our DFT code", "known_error": "In our tests on 61 crystals, our DFT code and VASP agreed within 0.05 eV on a centre and 1 point on a share nine times in ten, but another choice of orbitals often changes a share by 10 to 60% of itself, and typically moves a centre by 0.1 eV, or by 0.3 for an early metal's d and 0.7 for a metal's p."}, "notes": ["Our DFT code projects the states on free atoms' orbitals, made orthogonal by Löwdin's method, and our own script averages over energy, so counts and shares are approximate.", "A shell's centre is the mean energy of the middle 80% of its filled states, over all its element's atoms, and its marks are the means around their 10% and 90% points. Its count includes its share of the bonds, so a formally empty shell has one too.", "Energies are from the Fermi level, and states are counted down to −12 eV, or −17 for Sb 5s and Sb 5p. A shell may have gaps between its marks, so its centre is a mean and needn't be a level. Weight in a distant band can pull a mark far out, and the centre too.", "Densities of states are of both spins, and are converged to about 5%, except beside narrow peaks and in dips. Those at the Fermi level are averaged over about 0.1 eV, so beside a steep edge they take in its tail.", "The rest of the states lies in shells that aren't named, such as most elements' outer s, or in no orbital, as between the atoms. Most metals' empty p shells aren't projected on, so their neighbours' counts and shares take in part of that weight.", "These states are calculated without spin–orbit coupling, which would split Sb 5p."], "values": {"filled_shells": {"Ni 3d": {"electrons_per_atom": 9.0, "centre_eV": -1.6, "lower_mark_eV": -3.7, "upper_mark_eV": -0.5}, "Cu 3d": {"electrons_per_atom": 9.7, "centre_eV": -2.91, "lower_mark_eV": -4.2, "upper_mark_eV": -1.2}, "Sb 5s": {"electrons_per_atom": 1.6, "centre_eV": -11.07, "lower_mark_eV": -12.3, "upper_mark_eV": -4.1}, "Sb 5p": {"electrons_per_atom": 3.6, "centre_eV": -5.43, "lower_mark_eV": -7.6, "upper_mark_eV": -2.1}}, "states_at_the_fermi_level_per_eV_per_atom": 0.5, "mean_states_per_eV_per_atom_in_ranges_from_the_fermi_level": {"−1.5 to 0 eV": 2.07, "−0.3 to 0 eV": 0.71, "0 to 0.3 eV": 0.45, "0 to 1.5 eV": 0.36}, "shares_at_the_fermi_level_percent": {"Ni 3d": 66, "Cu 3d": 13, "Sb 5p": 4, "Sb 5s": 1, "the rest": 16}, "states_at_the_fermi_level_per_eV_per_atom_of_its_element": {"Ni 3d": 0.66, "Cu 3d": 0.15, "Sb 5s": 0.044, "Sb 5p": 0.27}}, "structure": {"cell": {"a": 4.254, "b": 5.266, "c": 6.226, "beta": 95.69}, "sites": [["Ni", "2i", 0, 0.2414, 0], ["Ni", "4o", 0.3404, 0.2442, 0.662], ["Cu", "1d", 0.5, 0, 0], ["Cu", "2m", 0.1584, 0, 0.3347], ["Cu", "2n", 0.1562, 0.5, 0.3432], ["Sb", "1e", 0.5, 0.5, 0]], "relaxed_in": "r²SCAN", "starting_structure": "a calculated one from the Alexandria database"}, "ground_state": {"method": "r²SCAN", "program": "our DFT code", "energy_above_hull_meV_per_atom": 61, "magnetic_order": "none"}, "notes_on_the_results": {"notes": ["Within 1.5 eV of the Fermi level the density of states, per eV and atom and averaged over about 0.1 eV, is highest (2.95) at −1.15 eV. Within 1.5 eV of the Fermi level it is lowest (0.28) at the upper end of that range."]}, "run_times": {"this_property": ["Our DFT code, r²SCAN single point with density of states (12 atoms, 378 k-points, 2,288-point k-mesh for the density of states): 81 s on 16 vCPUs (Intel Xeon)."]}}